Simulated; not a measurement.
{"formula": "FeRuAl2", "space_group": "I4/mmm", "property": "orbital make-up of the electronic states", "method": {"name": "r²SCAN, with Löwdin's projections of the states", "program": "our DFT code", "known_error": "In our tests on 61 crystals, our DFT code and VASP agreed within 0.05 eV on a centre and 1 point on a share nine times in ten, but another choice of orbitals often changes a share by 10 to 60% of itself, and typically moves a centre by 0.1 eV, or by 0.3 for an early metal's d and 0.7 for a metal's p."}, "notes": ["Our DFT code projects the states on free atoms' orbitals, made orthogonal by Löwdin's method, and our own script averages over energy, so counts and shares are approximate.", "A shell's centre is the mean energy of the middle 80% of its filled states, over all its element's atoms, and its marks are the means around their 10% and 90% points. Its count includes its share of the bonds, so a formally empty shell has one too.", "Energies are from the Fermi level, and states are counted down to −12 eV, or −17 for Al 3p. A shell may have gaps between its marks, so its centre is a mean and needn't be a level. Weight in a distant band can pull a mark far out, and the centre too.", "Densities of states are of both spins, and are converged to about 5%, except beside narrow peaks and in dips. Those at the Fermi level are averaged over about 0.1 eV, so beside a steep edge they take in its tail.", "The rest of the states lies in shells that aren't named, such as most elements' outer s, or in no orbital, as between the atoms. Most metals' empty p shells aren't projected on, so their neighbours' counts and shares take in part of that weight.", "The remaining notes are on the crystal's structure and ground state.", "r²SCAN puts the magnetic metals Cr, Fe and Co too low in energy beside many of their compounds, so one that has been made can seem unstable, most of all where that element is among its competing phases.", "r²SCAN can give a metal moments that are too large, or that the real one lacks, and can choose the wrong order."], "values": {"filled_shells": {"Fe 3d": {"electrons_per_atom": 6.8, "centre_eV": -2.51, "lower_mark_eV": -4.4, "upper_mark_eV": -0.6}, "Ru 4d": {"electrons_per_atom": 7.7, "centre_eV": -2.48, "lower_mark_eV": -5.1, "upper_mark_eV": -0.7}, "Al 3p": {"electrons_per_atom": 2.2, "centre_eV": -4.02, "lower_mark_eV": -7.6, "upper_mark_eV": -1.0}}, "states_at_the_fermi_level_per_eV_per_atom": 0.65, "mean_states_per_eV_per_atom_in_ranges_from_the_fermi_level": {"−1.5 to 0 eV": 0.8, "−0.3 to 0 eV": 0.59, "0 to 0.3 eV": 0.58, "0 to 1.5 eV": 0.49}, "shares_at_the_fermi_level_percent": {"Fe 3d": 57, "Ru 4d": 30, "Al 3p": 9, "the rest": 5}, "states_at_the_fermi_level_per_eV_per_atom_of_its_element": {"Fe 3d": 1.48, "Ru 4d": 0.78, "Al 3p": 0.12}}, "structure": {"cell": {"a": 4.019, "c": 6.47}, "sites": [["Fe", "2a", 0, 0, 0], ["Ru", "2b", 0, 0, 0.5], ["Al", "4d", 0, 0.5, 0.25]], "relaxed_in": "r²SCAN", "starting_structure": "a calculated one from the Alexandria database"}, "ground_state": {"method": "r²SCAN", "program": "our DFT code", "energy_above_hull_meV_per_atom": 109, "magnetic_order": "antiferromagnetic"}, "notes_on_the_results": {"notes": ["Within 1.5 eV of the Fermi level the density of states, per eV and atom and averaged over about 0.1 eV, is highest (1.06) at −1.20 eV. Within 1.5 eV of the Fermi level it is lowest (0.19) at +0.55 eV.", "The remaining notes are on the crystal's structure and ground state.", "The crystal's relaxation began in space group Fm-3m with 4 atoms in the primitive cell, and didn't keep that symmetry."]}, "run_times": {"this_property": ["Our DFT code, r²SCAN single point with density of states (8 atoms, 486 k-points, 2,560-point k-mesh for the density of states, spin-polarised): 1.9 min on 4 vCPUs (Intel Xeon)."]}}